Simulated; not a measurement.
{"title": "GaCl₃(g) → GaCl₂* + Cl*, at the two atoms of one dimer (bare As and bare As) on GaAs(001)-β2(2×4)", "sort": "dissociative adsorption", "process": "epitaxy on GaAs from the vapour, or its doping, pretreatment or contamination", "equation": "GaCl₃(g) → GaCl₂* + Cl*", "surface": "GaAs(001)-β2(2×4): two As dimers on top and one in a trench. It is clean. The site is the two atoms of one dimer (As and As), which are bare. That dimer is a top one. In the equation, * marks a group on the surface.", "molecules": ["gallium trichloride"], "series": [{"series": "dissociative adsorption, as the reaction changes (crystal: GaAs; face: (001)-β2(2×4); cover of the other sites: none; at the two atoms of one dimer (bare As and bare As))", "what_changes": "the reaction", "here": "GaCl₃(g) → GaCl₂* + Cl*"}, {"series": "dissociative adsorption, as the face changes (reaction: GaCl₃(g) → GaCl₂* + Cl*; crystal: GaAs; cover of the other sites: none)", "what_changes": "the face", "here": "(001)-β2(2×4), at the two atoms of one dimer (bare As and bare As)"}, {"series": "dissociative adsorption, as the crystal changes (reaction: GaCl₃(g) → GaCl₂* + Cl*; face: (001)-β2(2×4); cover of the other sites: none; at the two atoms of one dimer (bare As and bare As))", "what_changes": "the crystal", "here": "GaAs"}, {"series": "dissociative adsorption, as the site changes (reaction: GaCl₃(g) → GaCl₂* + Cl*; crystal: GaAs; face: (001)-β2(2×4); cover of the other sites: none)", "what_changes": "the site", "here": "at the two atoms of one dimer (bare As and bare As)"}], "method": {"slab": "The slab has 7 atomic layers, and was built at the bulk's r²SCAN+rVV10 lattice constants. Its lowest two layers are held, as is the underside's ending of H on three dangling bonds in four. The top's reconstruction and cover were chosen, and weren't tested against others. For this record DFT relaxed all but the 56 held atoms of the slab's 124 (Ga₄₄As₅₆H₂₄), in a periodic cell of 15.97 by 15.97 Å at 90° (2.55 nm²) that is 25 Å high.", "dft": "Plane-wave PAW DFT in our DFT code, with a cutoff of 510 eV (around which the plane waves fade out), the single k-point (0.25, 0.25), Gaussian smearing of 0.02 eV and a dipole correction. Each gas is one molecule in a box, at the same cutoff. Structures were converged on r²SCAN+rVV10's own forces, to 0.03 eV/Å unless a doubt says otherwise, by our optimiser, in which a learned potential only chooses the next point. Each energy is then a single point with a search for lower electronic states, magnetic ones included. The values in HSE06-D3(BJ), rev-vdW-DF2, RPBE and ωB97M-V are such single points on r²SCAN+rVV10's structures, and not those methods' own minima or saddles. RPBE has no dispersion term, so can put a state that dispersion binds, as it does a large adsorbed molecule, far too high.", "search": "Paths were searched with the potential PET-MAD (PET-MAD-S 1.6, learned from r²SCAN without spin), with D3(BJ) added. From 2 choices of reacting atoms it relaxed 112 poses with the bonds half made, tried to climb from 18 of them to saddles, and drove the bonds from 26 other starts, and found 28 paths, repeats included. One of the lowest paths was then tried in DFT. Each saddle has a negative curvature in DFT, and was followed down on both sides. A lower path, or another reaction altogether, may exist. Any barrier between the gas and the path's start wasn't searched for in DFT.", "zero_point_terms": "They are harmonic, from the vibrations of 10 atoms at and around the reacting bonds, with all the others held. Each is for r²SCAN+rVV10's own states, and needn't suit a method whose value is between others.", "warnings": "The optimiser's points go through the program's interface for dynamics, which can warn of a trajectory's energy whenever the search jumps to an unrelated structure. A real change of electronic state at a given structure shows against its single point, and is then listed as a doubt."}, "known_errors": ["This sort of step missed our check against measurements. Against 3 measured activation energies of hydrides' and HCl's sticking on Si(001) and Ge(001), with zero-point terms added and the lowest of our mechanisms for each, r²SCAN+rVV10 was off by 0.33 eV on average (98% of their mean size), and too low in each. On the same structures the error was 0.26 eV (77%) in HSE06-D3(BJ), 0.21 eV (62%) in rev-vdW-DF2, 0.19 eV (57%) in RPBE. An apparent activation energy of sticking is only a rough measure of the saddle's energy from the gas.", "In 94 random steps of this kind, a second search with two to four times the tries found a path more than 0.1 eV lower, or one with no barrier, in 6, where barriers averaged 1.0 eV. Six slower ones hadn't ended, and neither search can find a mechanism that wasn't among its routes.", "On our structures, mostly of non-metals, VASP's single points repeated 133 of r²SCAN+rVV10's barriers to 0.008 eV on average (1% of their mean size), and 159 reaction energies to 0.012 eV (1%). A finer k-mesh moved such values by under 0.01 eV on average (under 1%), and by 0.17 eV at most.", "Energies are electronic ones, extrapolated to no smearing, with no zero-point, thermal or entropy terms and no spin–orbit coupling. They hold for this slab and coverage, and the slab's size wasn't varied for this case."], "reacting_bonds": {"site_and_mechanism": "GaCl₂ goes to a surface As atom and Cl to the other", "bonds_to_form": ["Ga125–As4", "Cl126–As6"], "bonds_to_break": ["Ga125–Cl126"], "bonds_free_to_break_or_stay": ["As4–As6"]}, "outcome": "One saddle was found on the path.", "values": [{"quantity": "barrier", "definition": "The energy of the saddle less that of the adsorbed complex. The path itself starts 0.38 eV above the latter, and no barrier between those two was calculated.", "eV": null}, {"quantity": "saddle's energy from the gas", "definition": "The energy of the saddle less that of the reactants apart. It's negative where the saddle lies below the gas's level.", "eV": null}, {"quantity": "reverse barrier", "definition": "The energy of the saddle less that of the path's end.", "eV": null}, {"quantity": "adsorption energy", "definition": "The energy of the adsorbed complex less that of the reactants apart. It's negative where the gas binds, before it reacts. Only places near the reacting sites were searched.", "eV": {"r²SCAN+rVV10": -1.65, "HSE06-D3(BJ)": -1.85, "rev-vdW-DF2": -1.41, "RPBE": -0.67, "ωB97M-V": -1.68}, "agreement": "The slab's 4 methods with dispersion agree on the sign, and span 0.44 eV, or 27% of r²SCAN+rVV10's value. RPBE, without dispersion, has the same sign as r²SCAN+rVV10.", "zero_point_term_to_add_eV": {"r²SCAN+rVV10": 0.02}}, {"quantity": "reaction energy", "definition": "The energy of the path's end less that of the reactants apart. It's negative where the step releases energy. The product is the minimum in which this path ends, and may not be the lowest.", "eV": {"r²SCAN+rVV10": -0.82, "HSE06-D3(BJ)": -1.07, "rev-vdW-DF2": -0.7, "RPBE": 0.24, "ωB97M-V": -0.87}, "agreement": "The slab's 4 methods with dispersion agree on the sign, and span 0.37 eV, or 45% of r²SCAN+rVV10's value. RPBE, without dispersion, has the opposite sign to r²SCAN+rVV10.", "zero_point_term_to_add_eV": {"r²SCAN+rVV10": 0.01}}], "notes": ["No rate is given, since the barrier or the vibrations that were calculated don't support one."], "states": {"about": "All of these are r²SCAN+rVV10's, unless a key names another method. An atom's number is its place in the cell, and a bonded neighbour is any atom within about 1.3 times the sum of the covalent radii, which at a saddle can be a mere contact. Energies count from the surface before the step, with any arriving gas far away. An imaginary wavenumber is from DFT's curvature along a direction that the optimiser's model gave, so its size is a lower limit. Bader's charges are left out where their basins were doubtful, and on a slab with covalent bonds between like atoms, where their signs can mislead. Löwdin's are on another scale, and are too positive by the electrons that their orbitals miss, as their mean shows. A slab's gap and edges are those of the whole thin slab at its k-points, surface states and underside included, so they aren't the material's own. Those points omit Γ, so they can overstate even the slab's gap, and serve only to compare states. Where a molecule has no bound empty level, its LUMO is a state of its box. The dipole is the whole cell's, and is positive where its positive end is on top.", "in_order": [{"state": "the surface before the step", "is": "a minimum", "lengths_Å": {"As4–As6": 2.51}, "bonded_neighbours_Å": {"As4": "Ga14 2.39, Ga13 2.52, As6 2.51", "As6": "Ga17 2.39, Ga16 2.52, As4 2.51"}, "loewdin_charges_e": {"As4": -0.03, "As6": -0.03, "mean of all atoms": 0.03}, "gap_eV": {"r²SCAN+rVV10": 1.57, "HSE06-D3(BJ)": 2.01}, "band_edges_from_the_vacuum_eV": {"r²SCAN+rVV10": {"highest_filled": -5.35, "lowest_empty": -3.77}, "HSE06-D3(BJ)": {"highest_filled": -5.56, "lowest_empty": -3.55}}, "dipole_e_Å": -0.84}, {"state": "the arriving gas", "is": "a molecule of GaCl₃", "lengths_Å": {"Ga125–Cl126": 2.1}, "bonded_neighbours_Å": {"Ga125": "Cl126 2.10, Cl127 2.10, Cl128 2.10", "Cl126": "Ga125 2.10"}, "loewdin_charges_e": {"Ga125": 0.85, "Cl126": -0.21, "mean of all atoms": 0.05}, "homo_lumo_gap_eV": {"r²SCAN+rVV10": 5.66, "HSE06-D3(BJ)": 6.6}}, {"state": "the adsorbed complex", "is": "a minimum off the path, the lowest that was found with the gas whole, which may lie at another site", "energy_eV": -1.65, "lengths_Å": {"Ga125–Cl126": 2.4, "Ga125–As6": 2.43, "Cl126–Ga17": 2.36}, "bonded_neighbours_Å": {"As6": "Ga125 2.43, Ga17 2.45, Ga16 2.52, As4 2.48", "Ga17": "Cl126 2.36, As31 2.41, As6 2.45, As35 2.46", "Ga125": "Cl128 2.13, Cl127 2.15, Cl126 2.40, As6 2.43", "Cl126": "Ga17 2.36, Ga125 2.40"}, "loewdin_charges_e": {"As6": -0.01, "Ga17": 0.23, "Ga125": 0.6, "Cl126": -0.17, "mean of all atoms": 0.03}, "gap_eV": {"r²SCAN+rVV10": 1.57, "HSE06-D3(BJ)": 2.01}, "dipole_e_Å": -1.32, "other_bonds_since_the_reactants": "As6–Ga125 and Ga17–Cl126 formed"}, {"state": "the path's start", "is": "a minimum", "energy_eV": -1.27, "lengths_Å": {"Ga125–As4": 2.47, "Cl126–As6": 4.67, "Ga125–Cl126": 2.13, "As4–As6": 2.47}}, {"state": "the saddle", "is": "a saddle", "energy_eV": 1.01, "lengths_Å": {"Ga125–As4": 2.37, "Cl126–As6": 2.41, "Ga125–Cl126": 4.67, "As4–As6": 2.59}, "angles_deg": {"Cl126–Ga125–As4": 62, "As6–As4–Ga125": 115, "Ga125–Cl126–As6": 63, "As4–As6–Cl126": 110}, "imaginary_wavenumber_per_cm": 60, "bonded_neighbours_Å": {"As4": "Ga125 2.37, Ga14 2.43, Ga13 2.50, As6 2.59", "As6": "Cl126 2.41, Ga16 2.57, Ga17 2.60, As4 2.59", "Ga125": "Cl128 2.12, Cl127 2.13, As4 2.37", "Cl126": "As6 2.41"}, "loewdin_charges_e": {"As4": -0.03, "As6": 0.26, "Ga125": 0.63, "Cl126": -0.39, "mean of all atoms": 0.03}, "gap_eV": {"r²SCAN+rVV10": 1.3, "HSE06-D3(BJ)": 1.68}, "dipole_e_Å": -1.35}, {"state": "the path's end", "is": "a minimum", "energy_eV": -0.82, "lengths_Å": {"Ga125–As4": 2.5, "Cl126–As6": 2.24, "Ga125–Cl126": 7.62, "As4–As6": 3.93}, "bonded_neighbours_Å": {"As4": "Ga14 2.37, Ga125 2.50, Ga13 2.54", "As6": "Cl126 2.24, Ga17 2.39, Ga16 2.51", "Ga125": "Cl128 2.15, Cl127 2.47, As2 2.48, As4 2.50", "Cl126": "As6 2.24"}, "loewdin_charges_e": {"As4": -0.13, "As6": 0.2, "Ga125": 0.44, "Cl126": -0.22, "mean of all atoms": 0.03}, "gap_eV": {"r²SCAN+rVV10": 1.43, "HSE06-D3(BJ)": 1.88}, "dipole_e_Å": -1.3, "other_bonds_since_the_reactants": "As2–Ga125 and Ga11–Cl127 formed"}]}, "structures": {"about": "Positions in Å of the reacting groups and the atoms that hold them, with the vacuum along +z. The slab is periodic in its plane, so two bonded atoms may be printed a cell apart. The minima and saddles are r²SCAN+rVV10's.", "the path's start": "As2 8.03 1.18 15.69; As4 7.96 6.84 15.35; As6 8.02 9.30 15.62; Ga11 9.47 1.83 13.90; Ga13 5.93 6.16 14.05; Ga14 9.61 6.07 13.78; Ga16 6.05 9.79 14.09; Ga17 9.48 9.85 13.81; Ga125 8.29 5.35 17.28; Cl126 8.52 6.31 19.17; Cl127 10.10 4.29 16.59; Cl128 6.54 4.06 17.08", "the saddle": "As2 8.01 1.24 15.64; As4 7.92 6.67 15.26; As6 7.83 9.16 15.98; Ga11 9.46 1.83 13.84; Ga13 5.84 6.11 14.00; Ga14 9.65 6.10 13.66; Ga16 6.03 9.75 14.23; Ga17 9.29 9.95 13.98; Ga125 8.13 5.12 17.04; Cl126 6.54 9.40 18.01; Cl127 10.04 4.36 17.56; Cl128 6.43 4.27 17.97", "the path's end": "As2 7.85 1.44 15.20; As4 8.12 5.76 15.73; As6 8.01 9.69 15.71; Ga11 9.77 2.00 13.83; Ga13 6.12 5.98 14.19; Ga14 9.52 5.94 13.83; Ga16 6.07 9.84 14.12; Ga17 9.48 9.99 13.86; Ga125 8.65 3.43 16.46; Cl126 7.89 11.82 16.39; Cl127 10.93 2.75 15.77; Cl128 8.74 3.35 18.60"}, "run_times": ["relaxations with the learned potential PET-MAD and D3(BJ) (124 atoms): 31 s on 8 vCPUs (AMD EPYC).", "search for the step's paths with the learned potential PET-MAD and D3(BJ) (128 atoms): 5,356 s on 16 vCPUs (AMD EPYC).", "r²SCAN+rVV10 relaxation in our DFT code, with the learned potential PET-MAD choosing the steps, 3 runs (124 to 128 atoms): 69 to 148 s each on 16 vCPUs (AMD EPYC, Intel Xeon).", "r²SCAN+rVV10 single point in our DFT code, with a search for lower electronic states, 6 runs (124 to 128 atoms): 188 to 301 s each on 16 vCPUs (AMD EPYC, Intel Xeon).", "r²SCAN+rVV10 relaxation of a molecule in our DFT code, with the learned potential PET-MAD choosing the steps (4 atoms): 15 s on 8 vCPUs (AMD EPYC).", "r²SCAN+rVV10 single point of a molecule in our DFT code, with a search for lower electronic states (4 atoms): 17 s on 8 vCPUs (AMD EPYC).", "r²SCAN+rVV10 search for saddles and their ends in our DFT code, with the learned potential PET-MAD choosing the steps (128 atoms): 2,624 s on 16 vCPUs (Intel Xeon).", "rev-vdW-DF2 single point of a molecule in our DFT code, with a search for lower electronic states (4 atoms): 13 s on 8 vCPUs (AMD EPYC).", "RPBE single point of a molecule in our DFT code, with a search for lower electronic states (4 atoms): 8 s on 8 vCPUs (AMD EPYC).", "HSE06-D3(BJ) single point of a molecule in our DFT code, with a search for lower electronic states (4 atoms): 15 s on 8 vCPUs (AMD EPYC).", "ωB97M-V single point of a molecule in our DFT code, with a search for lower electronic states (4 atoms): 29 s on 8 vCPUs (AMD EPYC).", "rev-vdW-DF2 single point in our DFT code, with a search for lower electronic states (124 atoms): 120 s on 16 vCPUs (AMD EPYC).", "RPBE single point in our DFT code, with a search for lower electronic states (124 atoms): 113 s on 16 vCPUs (AMD EPYC).", "HSE06-D3(BJ) single point in our DFT code, with a search for lower electronic states (124 atoms): 36 s on one H200.", "ωB97M-V single point in our DFT code, with a search for lower electronic states (124 atoms): 102 s on one H100.", "rev-vdW-DF2 single points on 3 structures in our DFT code, with a search for lower electronic states (128 atoms): 497 s on 16 vCPUs (AMD EPYC).", "RPBE single points on 3 structures in our DFT code, with a search for lower electronic states (128 atoms): 784 s on 16 vCPUs (Intel Xeon).", "a run of our DFT code that needed more memory, 2 runs (128 atoms): 510 to 1,274 s each on 16 vCPUs (AMD EPYC, Intel Xeon).", "HSE06-D3(BJ) single points on 3 structures in our DFT code, with a search for lower electronic states (128 atoms): 6,048 s on 32 vCPUs (AMD EPYC 9755).", "ωB97M-V single points on 3 structures in our DFT code, with a search for lower electronic states (128 atoms): 11,997 s on 32 vCPUs (Intel Xeon).", "r²SCAN+rVV10 force constants by finite differences in our DFT code, 4 runs (124 to 128 atoms): 1,060 to 3,109 s each on 16 vCPUs (AMD EPYC, Intel Xeon).", "r²SCAN+rVV10 force constants by finite differences in our DFT code (4 atoms): 50 s on 8 vCPUs (AMD EPYC)."]}